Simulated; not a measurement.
{"formula": "BaEu2ZnO5", "space_group": "Pnma", "property": "relaxed structure and ground state", "method": {"name": "r²SCANh", "program": "dft", "in_general": "The crystal is relaxed with density functional theory in a plane-wave PAW code, using r²SCANh, a hybrid of r²SCAN with a tenth of exact exchange, with spin. DFT starts from a learned potential's guess (PET-MAD or PET-OMat) where that lies near the starting structure, and from the starting structure too where the guess goes far. A few collinear magnetic orders are tried wherever a moment survives, and the relaxation keeps the starting symmetry unless such an order lowers it. All this is at 0 K, for perfectly ordered crystals, without zero-point energy, spin–orbit coupling, a Hubbard U or long-range dispersion forces. Here r²SCAN relaxes each crystal first and searches its magnetic orders. r²SCANh then relaxes it again on a coarser k-mesh, and its energy is corrected to the usual mesh by the change that r²SCAN shows between the two. That leaves an error of about 2 meV per atom in an insulator, and up to 20 in a metal. Where both functionals give a crystal no moments and a gap of over 0.15 eV, and r²SCAN shows that the coarser mesh displaces its structure, that is corrected in the same way."}, "notes": ["Eu's 4f electrons are in the valence. Functionals often place such levels poorly, and we haven't tested r²SCANh on them."], "caution": "Some of these results are doubtful; see the notes after them.", "values": {"volume_Å3_per_atom": 14.37, "density_g_per_cm3": 7.53, "formation_energy_eV_per_atom": -2.768, "band_gap_eV": 1.98, "least_direct_gap_eV": 1.98, "magnetic_order": "antiferromagnetic", "net_spin_moment_μB_per_formula_unit": 0.0, "largest_atomic_spin_moment_μB": 5.94}, "structure": {"cell": {"a": 12.496, "b": 5.769, "c": 7.175}, "sites": [["Ba", "4c", 0.0999, 0.25, 0.0739], ["Eu", "4c", 0.2089, 0.25, 0.6175], ["Eu", "4c", 0.4261, 0.25, 0.896], ["Zn", "4c", 0.3504, 0.25, 0.3064], ["O", "4c", 0.4013, 0.25, 0.5667], ["O", "8d", 0.0657, 0.5051, 0.6681], ["O", "8d", 0.2251, 0.0038, 0.3536]], "relaxed_in": "r²SCANh", "starting_structure": "a measured one from the Crystallography Open Database", "before_relaxation": {"space_group": "Pnma", "cell": {"a": 12.536, "b": 5.791, "c": 7.179}, "sites": [["Ba", "4c", 0.0991, 0.25, 0.0762], ["Eu", "4c", 0.2075, 0.25, 0.6182], ["Eu", "4c", 0.4253, 0.25, 0.8977], ["Zn", "4c", 0.3503, 0.25, 0.3092], ["O", "4c", 0.4022, 0.25, 0.5833], ["O", "8d", 0.0632, 0.5052, 0.6662], ["O", "8d", 0.2216, 0.0025, 0.353]]}}, "measured": ["Measured at an unlisted temperature: a = 12.536 Å, b = 5.791 Å and c = 7.179 Å (Kaduk et al., Journal of Research of the National Institute of Standards and Technology, 1999; COD 1521348). The relaxed volume is 0.8% smaller. In the measured cell, the relaxed fractional coordinates put every atom within 0.12 Å of its measured place."], "notes_on_the_results": {"notes": ["Relaxed BaEu₂ZnO₅: space group Pnma, 36 atoms in the primitive cell, 14.37 Å³ per atom, 7.53 g/cm³", "Neighbours: Ba has 11 O at 2.68 to 3.29 Å and 1 Zn at 3.23 Å. Eu1 and Eu2 have 7 O at 2.33 to 2.43 Å and 1 Zn at 2.85 to 3.09 Å. Zn has 5 O (1 at 1.97, 2 at 2.02 and 2 at 2.14 Å) and 2 Eu at 2.85 and 3.09 Å [ZnO₅ square pyramid]. O1 has 1 Zn at 1.97 Å, 2 Eu at 2.38 and 2.43 Å and 3 Ba (1 at 2.68 and 2 at 2.88 Å). O2 and O3 have 1 Zn at 2.02 to 2.14 Å, 3 Eu at 2.33 to 2.41 Å and 2 Ba at 2.91 to 3.29 Å. The shortest Eu–Eu distance is 3.37 Å, Ba–Eu 3.55 Å and Ba–Ba 3.96 Å.", "Formation energy: −2.768 eV per atom, from bcc Ba (space group Im-3m), distorted bcc Eu (space group Cmme, antiferromagnetic in the lowest state that our search found in r²SCANh), hcp Zn (space group P6_3/mmc) and O₂ molecules.", "A moment of about 6 μB marks Eu as trivalent, or nearly so. The real trivalent ion has no moment in its ground state, since its orbital moment, which is left out here, cancels its spin. Functionals also tend to put its one empty majority-spin 4f level too low, which can make a gap far too narrow.", "Magnetism: antiferromagnetic, with no net moment. Spins are opposed in all of the Eu1–Eu2 pairs at 3.37 Å and in none at 3.53 Å. The pairs that O bridges at over 140° are Eu–O–Eu at 4.72 Å (164°), half opposed. The moments within atomic spheres, whose radii are about 0.4 of each atom's shortest bond and so grow with it, are Eu1 ±5.93; Eu2 ±5.94; O2 ±0.04 and ±0.01 μB. r²SCAN searched the magnetic orders from 52 collinear starts, and its best with opposed spins was then relaxed in r²SCANh, as were parallel spins. In r²SCANh it lies 1.7 meV per Eu below them. In r²SCAN itself, the best order with opposed spins lies 1.1 meV per Eu above parallel spins.", "r²SCAN had relaxed the crystal to 14.47 Å³ per atom.", "Band gap (r²SCANh): 1.98 eV, direct. That is in the zone of the magnetic cell, which is twice as large as the crystal's primitive cell and folds its bands. On this structure r²SCAN's gap is 0.43 eV, and direct."], "on_the_method": {"caveats": ["A moment of about 6 μB marks Eu as trivalent, or nearly so. The real trivalent ion has no moment in its ground state, since its orbital moment, which is left out here, cancels its spin. Functionals also tend to put its one empty majority-spin 4f level too low, which can make a gap far too narrow."]}}, "run_times": {"this_calculation": ["The learned potential PET-OMat, first guess at the structure, which DFT may not use (36 atoms): 14 s on 4 vCPUs (AMD EPYC).", "r²SCAN single point, 3 runs (spin-polarised): from 16 s (36 atoms, 4 k-points) to 56 s (36 atoms, 16 k-points) on 4 vCPUs (AMD EPYC), summing to 1.8 min.", "r²SCAN single point, 61 runs (spin-polarised): from 11 s (36 atoms, 24 k-points, light settings) to 2.0 min (72 atoms, 48 k-points) on 16 vCPUs, summing to 29 min.", "r²SCAN relaxation (36 atoms, 40 k-points, spin-polarised, 5 steps): 41 s on 16 vCPUs (AMD EPYC).", "r²SCANh single point (36 atoms, 4 k-points, spin-polarised): 40 s on 16 vCPUs (AMD EPYC).", "r²SCANh single point, 2 runs (72 atoms, spin-polarised): 44 s (4 k-points) and 49 s (2 k-points) on 32 vCPUs.", "PBEsol+U single point, 4 runs (spin-polarised): from 21 s (36 atoms, 6 k-points) to 44 s (72 atoms, 4 k-points) on 4 vCPUs (AMD EPYC), summing to 2.1 min.", "PBEsol+U search for the lowest filling of the orbitals (36 atoms, 6 k-points, spin-polarised, light settings): 6.0 min on 4 vCPUs (AMD EPYC).", "PBEsol+U search for the lowest filling of the orbitals (72 atoms, 4 k-points, spin-polarised, light settings): 4.4 min on 16 vCPUs (AMD EPYC).", "r²SCANh single point (36 atoms, 4 k-points, spin-polarised): 5.6 min on 16 vCPUs (AMD EPYC).", "r²SCANh single point (72 atoms, 2 k-points, spin-polarised): 24 min on 32 vCPUs (Intel Xeon).", "r²SCANh relaxation (72 atoms, 2 k-points, spin-polarised, 5 steps): 67 s on 32 vCPUs (AMD EPYC).", "r²SCANh relaxation (36 atoms, 4 k-points, spin-polarised, 5 steps): 1.9 min on 16 vCPUs (AMD EPYC).", "r²SCAN single point with band energies, 2 runs (72 atoms, 54 k-points, spin-polarised): 2.1 min (bands at 14 k-points) and 3.1 min (bands at 46 k-points) on 16 vCPUs (AMD EPYC).", "Together these used 28 vCPU-hours."]}}